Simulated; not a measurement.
{"formula": "IrPtGe2", "space_group": "P2_1/m", "property": "Bader charges", "method": {"name": "r²SCAN, with Bader's analysis of the density", "program": "our DFT code", "known_error": "In our tests on over 100 crystals, our DFT code's and VASP's mean charges of an element differed by 0.01 e in the median, and by about 0.3 e at most, in perchlorates, where our DFT code's match a calculation with all the electrons."}, "notes": ["A Bader charge is not an oxidation state: in a salt it's usually smaller, and in an alloy it also counts how the atoms share the space.", "Our own script averages the atoms' charges, and gives any maximum of the density on a bond between two like atoms of a non-metal or metalloid to those atoms.", "Electrons between the atoms, as in an electride, count as an atom's unless the density has a maximum there.", "The values leave out spin–orbit coupling."], "values": {"mean_charges_e": {"Ir": -0.64, "Pt": -0.63, "Ge": 0.63}, "mean_basin_volumes_Å3": {"Ir": 18.5, "Pt": 19.2, "Ge": 13.1}}, "structure": {"cell": {"a": 5.542, "b": 3.686, "c": 6.249, "beta": 90.46}, "sites": [["Ir", "2e", 0.0023, 0.25, 0.2013], ["Pt", "2e", 0.5012, 0.25, 0.2956], ["Ge", "2e", 0.2985, 0.25, 0.9137], ["Ge", "2e", 0.8224, 0.25, 0.5816]], "relaxed_in": "r²SCAN", "starting_structure": "a calculated one from the Open Quantum Materials Database"}, "ground_state": {"method": "r²SCAN", "program": "our DFT code", "energy_above_hull_meV_per_atom": 0, "magnetic_order": "none"}, "run_times": {"this_property": ["Our DFT code, r²SCAN single point with Bader charges (8 atoms, 700 k-points): 14 s on 16 vCPUs (AMD EPYC)."]}}